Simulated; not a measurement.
{"formula": "Ru2MnSi", "space_group": "P4/mmm", "property": "optical response and colour of a metal", "method": {"name": "r²SCAN", "program": "dft", "known_error": "In our tests on 21 metals, its reflectance near 633 nm missed the measured one by 4 percentage points in the median, but by 19 to 28 in copper, TiN and AuAl₂, and in an earlier test by 38 in VN."}, "notes": ["The spectrum is that of independent particles, without local fields or spin–orbit coupling. The free electrons' damping isn't calculated, but taken as 0.1 eV. The transitions between bands are smeared by 0.1 eV, and their lifetimes, which would smooth peaks and dips, are left out.", "A reflectance is a flat surface's at normal incidence, and the colour is that of its mirror reflection in daylight. They and ε are means over polarisations. The film is free-standing and has that mean ε, and the sunlight is AM1.5G. The sphere is far smaller than the wavelength, and a value for a range is a mean over photon energy. The dip is the lowest clear local minimum from 390 to 750 nm, and its place is only rough.", "These are the figures of the magnetic order that is given, and can change much with that order. The plasma energy and colour can be far off if the moments are false.", "The lowest plasmon is taken as the first energy at which ε₁ rises through zero with an ε₂ under 2, or under 5 if that zero is sharp. The strongest peak of energy loss can lie far higher. Over 8 eV ε₁ often grazes zero, so the plasmon can be many eV wide, and another zero could have counted. Its energy hasn't been tested against measurement.", "The remaining notes are on the crystal's structure and ground state.", "r²SCAN can give a metal moments that are too large, or that the real one lacks, and can choose the wrong order."], "values": {"unscreened_plasma_energy_of_free_electrons_eV": 3.57, "least_unscreened_plasma_energy_over_polarisations_eV": 3.5, "polarisation_of_plasmon_and_onset": "none, as they are those of the mean ε", "lowest_plasmon_eV": 20.85, "interband_onset_eV": null, "reflectance_percent": {"450 nm": 48, "550 nm": 51, "633 nm": 52, "650 nm": 53}, "permittivity_at_633_nm": {"ε1": 8.9, "ε2": 24}, "dip_in_reflectance": {"wavelength_nm": 450, "reflectance_percent": 48}, "interband_ε2": {"0.5 eV": 31, "0.75 eV": 35, "1 eV": 22, "1.25 eV": 19, "1.5 eV": 27, "2 eV": 23, "3 eV": 20, "5 eV": 11}, "colour_CIELAB": {"L*": 76, "a*": 1, "b*": 2, "C*": 2}, "sunlight_absorbed_by_an_opaque_piece_percent": 47, "daylight_through_a_10_nm_film_percent": 20, "width_of_hyperbolic_range_eV": 0.0, "absorption_of_a_small_sphere_in_water_um2_per_um3": {"400 to 700 nm": 9.5, "700 to 1350 nm": 3.8}, "mean_interband_ε2_from_800_to_2500_nm": 27}, "structure": {"cell": {"a": 4.147, "c": 2.957}, "sites": [["Ru", "2e", 0, 0.5, 0.5], ["Mn", "1a", 0, 0, 0], ["Si", "1c", 0.5, 0.5, 0]], "relaxed_in": "r²SCAN", "starting_structure": "a calculated one from the Open Quantum Materials Database"}, "ground_state": {"method": "r²SCAN", "program": "dft", "energy_above_hull_meV_per_atom": 43, "magnetic_order": "ferromagnetic"}, "notes_on_the_results": {"notes": ["The free electrons' plasma energy is 3.57 eV (3.5 across c and 3.7 along c). The mean ε₁ first rises through zero at 0.50 eV, but with an ε₂ of 41 that is too damped to count as a plasmon. The lowest zero that is sharp, or has little loss, is the plasmon at 20.85 eV.", "Up to 8 eV, the mean ε₂ of the transitions between bands has local peaks of 40 at 0.6 eV and 28 at 1.6 eV. It is already over 1 at 0.3 eV, the lowest energy that is looked at, so no onset is given. A clear window, in which it stays under 1 just above the plasmon, is looked for only where the plasmon lies under 5 eV.", "At 633 nm, depending on the polarisation, it reflects 52% across c and 54% along c, a contrast of 2 points.", "The absorption of a small sphere of it in water has no strong, clear peak between 0.5 and 5 eV, but rises to 48 μm² per μm³ by 5 eV. The sphere's plasmon needs ε₁ near −3.5 and a small ε₂.", "From 6.10 eV to 7.16 eV, ε₁ is negative for one polarisation and positive for another, and that is the widest of several such stretches. But to count as hyperbolic it has to be larger in size than ε₂ in both, and no such range is 0.05 eV wide. Within that stretch it comes nearest at 6.89 eV, where ε is −1.4 + 8.6i across c and 1.5 + 8.6i along c.", "The remaining notes are on the crystal's structure and ground state.", "The crystal lies 43 meV per atom above another structure of this formula, one from the Materials Project in space group Fm-3m."]}, "run_times": {"this_property": ["r²SCAN single point with independent-particle optics (4 atoms, 4,096 k-points, 61 bands, k·p interpolation between the k-points, spin-polarised): 3.8 min on 4 vCPUs (Intel Xeon)."]}}